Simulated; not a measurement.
{"formula": "WICl3", "space_group": "C2/m", "property": "altermagnetism and spin splitting", "method": {"name": "r²SCAN+U+rVV10 (U = 3 eV on W)", "program": "dft", "known_error": "Its classing of a given order agreed with a second analysis for all 137 antiferromagnets in our tests, so it is as sure as the calculated order and structure."}, "notes": ["In the calculated order, spins are opposed in all of the W–W pairs at 3.59 Å and in none at 4.01 Å. The real crystal's pattern can be another.", "The values leave out spin–orbit coupling.", "The remaining notes are on the crystal's structure and ground state.", "The magnetic orders were compared without spin–orbit coupling, which is strong on W, and can change which is lowest.", "r²SCAN+U+rVV10 can choose the wrong magnetic order, or give one to a crystal that really has none.", "With a U, an order of the d orbitals can distort a crystal far more than it really does."], "caution": "The crystal's structure or ground state is in some doubt; see the notes after the results.", "values": {"is_altermagnet": false, "largest_spin_moment_within_a_sphere_μB": 1.23}, "structure": {"cell": {"a": 12.141, "b": 8.112, "c": 7.601, "beta": 130.59}, "sites": [["W", "4i", 0.0009, 0, -0.235], ["I", "4i", 0.2095, 0, 0.7164], ["Cl", "4i", 0.1856, 0, 0.1868], ["Cl", "8j", 0.0039, 0.2861, 0.2459]], "relaxed_in": "r²SCAN+U+rVV10 (U = 3 eV on W)", "starting_structure": "a calculated one from the Open Quantum Materials Database"}, "ground_state": {"method": "r²SCAN+U+rVV10", "program": "dft", "energy_above_hull_meV_per_atom": 116, "magnetic_order": "antiferromagnetic"}, "notes_on_the_results": {"notes": ["It isn't an altermagnet, since a translation takes one spin's atoms to the other's, which makes the two spins' bands the same at every k-point. None of the orders that were searched is one.", "The remaining notes are on the crystal's structure and ground state.", "A U works against bonds between atoms of Mo or W, and favours moments in their place. In this crystal, atoms of Mo or W have moments, and their polyhedra share edges or faces. Not all such neighbours really bond. But if these do, their moments, their couplings and the gap may be false, and a form with shorter bonds may be more stable.", "The gap in r²SCAN+U+rVV10 may be too narrow, but a U on Mo or W can also open a gap in a crystal that is really a metal."]}}